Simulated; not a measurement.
{"property": "adsorption energy", "adsorbate": "Hf(NMe2)4", "adsorbate_name": "tetrakis(dimethylamido)hafnium", "adsorbate_formula": "C8H24HfN4", "surface": "bare monoclinic HfO₂(001)", "series": ["Adsorption of compounds of Hf on bare monoclinic HfO₂(001), changing the ligands", "Adsorption of the compounds M(NMe2)4 on bare monoclinic HfO₂(001), changing the central atom M", "Adsorption of Hf(NMe2)4 on bare HfO₂, changing its form and face", "Adsorption of Hf(NMe2)4 on monoclinic HfO₂(001), changing how the surface is ended"], "definition": "The energy of the slab with one adsorbate, less those of the relaxed clean slab and the free adsorbate, so that a negative one means binding. It has no zero-point, thermal or spin–orbit term.", "method": "Plane-wave PAW DFT, with a dipole correction and Gaussian smearing of 0.01 eV, extrapolated to none. r²SCAN+rVV10 relaxed the slabs at a cutoff of 570 eV with the Γ point. rev-vdW-DF2, RPBE-D3, HSE06-D3 and ωB97M-V are self-consistent single points on those structures, at 510 eV (570 for ωB97M-V). D3 is the dftd3 library's, with zero damping for RPBE and Becke–Johnson damping for HSE06. The free adsorbate is in a box, at Γ, relaxed from a conformer that the learned potential OrbMol chose. The DFT code's cutoffs are the middle of a smooth edge, and its single points have its search for lower electronic states. The slab's runs have no spin, and that with the adsorbate was tested for a magnetic state.", "slab": "The slab was cut from the bulk crystal, with 4 trilayers, of which the lowest is held. Its back is bare and relaxed. Its cell has 64 O and 32 Hf, and one adsorbate on one side, which is 0.95 per nm².", "search": "The learned potential PET-MAD with D3 and another learned potential proposed poses from 240 starts and 48 further moves. DFT took a few steps in 7 trials, and went on to relax 2. The search was for the whole molecule, and didn't look for its reactions, whose products may lie much lower. Starts were put in contact, so a barrier may lie between the gas and a structure here.", "known_errors": "Against 25 measured energies of small molecules on bare MgO, TiO₂ and ZnO, r²SCAN+rVV10 passed our check. It missed them by 0.12 eV on average (20% of their mean), always binding too strongly, and changes between like cases by 0.08 eV (23%). The other methods' errors in the energies were 9% in rev-vdW-DF2, 17% in RPBE-D3, 24% in HSE06-D3 and 19% in ωB97M-V. None of those adsorbates had Hf, so this case counts as unchecked. In 76 adsorptions of molecules on silicon and, less often, its oxide and nitride, mostly weak ones, the mean differences from our values corrected to CCSD(T) were 8% (0.05 eV) for r²SCAN+rVV10, 10% for rev-vdW-DF2, 12% for ωB97M-V, 15% for RPBE-D3 and 17% for HSE06-D3. In 70 random cases, two searches that were at least as thorough as this one differed by over 0.05 eV in five (by up to 1.2 eV, or about 50%), and in a sixth only one of them found a minimum with the molecule whole. So a lower structure is missed in a few per cent or more. In 25 cases, 1.3 to 2 times the area moved the energy by 0.02 eV on average (1%), and 0.19 at most. In 27 cases on nine crystalline faces, a slab half as thick again moved it by 0.01 eV on average (1%) and 0.08 at most, but on rutile TiO₂(110) the thickness moved it by up to 0.3 eV (12%).", "notes": ["Relaxed again without the adsorbate, the slab ended 0.36 eV below its first form in r²SCAN+rVV10, and the energies count from that lower one. The search was then made again on the lowered slab, and its counts are of that second one."], "doubts": ["Some of these results are doubtful; see the notes after them."], "adsorption_energy_eV": {"r²SCAN+rVV10": -5.08, "rev-vdW-DF2": -4.35, "RPBE-D3": -4.27, "HSE06-D3": -5.2, "ωB97M-V": -5.52}, "agreement": "The 5 functionals agree on the sign. They span 1.25 eV, or 25% of r²SCAN+rVV10's value.", "in_r²SCAN+rVV10": {"geometry": {"about": "A bond here is a distance within 0.4 Å of the sum of two covalent radii, or 0.3 Å with H.", "binding": "2 of its N are each bonded to 1 Hf of the surface; its Hf is bonded to 2 O of the surface.", "bonds_to_the_surface": {"adsorbate N (which had bonds to 2 C and 1 Hf) to surface Hf (which had bonds to 5 O)": {"ang": [2.15, 2.26], "bond_index_ICOBI": [0.67, 0.53]}, "adsorbate Hf (which had bonds to 4 N) to surface O (which had bonds to 2 Hf)": {"ang": [2.17, 2.21], "bond_index_ICOBI": [0.48, 0.39]}}, "height_of_its_lowest_N_over_the_outermost_O_ang": 1.32, "its_most_changed_bonds_free_and_adsorbed_ang": {"Hf–N": [[2.035, 2.416], [2.034, 2.323], [2.034, 2.065], [2.034, 2.059]], "C–N": [[1.445, 1.488], [1.449, 1.49], [1.445, 1.47], [1.449, 1.47]], "C–H": [[1.101, 1.087], [1.1, 1.091], [1.101, 1.092], [1.1, 1.092]]}, "largest_move_in_the_slab_but_for_H_ang": {"O": 0.35}, "shortest_distance_to_its_periodic_images_ang": 2.19}, "parts_of_the_energy_eV": {"straining_the_slab": 1.24, "straining_the_adsorbate": 3.09, "between_its_periodic_images_without_the_slab": -0.03, "joining_the_two_in_those_shapes": -9.38}, "rVV10's_term_within_the_whole_eV": -1.13, "bader_charges_e": {"net_on_the_adsorbate's_atoms": 0.17, "at_its_closest_bonds_before_and_after": {"adsorbate N (which had bonds to 2 C and 1 Hf)": [-1.27, -1.29], "surface Hf (which had bonds to 5 O)": [2.65, 2.66], "adsorbate Hf (which had bonds to 4 N)": [2.4, 2.54], "surface O (which had bonds to 2 Hf)": [-1.29, -1.35]}}, "dipole_of_the_free_adsorbate_debye": 0.01, "shift_of_the_vacuum_level_on_adsorption_eV": -1.02, "other_relaxed_structures": [{"binding": "Its Hf is bonded to 2 O of the surface; 3 of its N are each bonded to 1 Hf of the surface.", "closest_bonds": ["adsorbate Hf (which had bonds to 4 N) to surface O (which had bonds to 2 Hf), 2.09 Å", "adsorbate N (which had bonds to 2 C and 1 Hf) to surface Hf (which had bonds to 5 O), 2.17 Å"], "energy_from_the_same_zero_eV": -4.76}], "structure": {"about": "In Å, from the slab's nearest atom, with z along the outward normal.", "cell_ang": [[10.179, 0.0, 0.0], [0.0, 10.368, 0.0], [0.0, 0.0, 34.0]], "adsorbate": ["Hf -1.83 -0.01 2.52", "C -1.43 3.09 3.27", "N -1.92 1.76 3.58", "C -2.60 1.83 4.86", "H -2.25 3.81 3.17", "H -0.76 3.45 4.07", "H -0.86 3.11 2.34", "H -1.92 2.20 5.65", "H -2.96 0.85 5.18", "H -3.46 2.51 4.82", "C -4.27 -1.87 2.25", "N -4.07 -0.41 2.05", "C -4.84 0.23 3.15", "H -3.81 -2.45 1.44", "H -3.83 -2.20 3.19", "H -5.33 -2.12 2.27", "H -4.48 -0.14 4.12", "H -5.90 -0.02 3.08", "H -4.73 1.31 3.11", "C 1.28 0.86 2.70", "N 0.54 -0.24 2.06", "C 1.06 -1.53 2.55", "H 0.91 1.83 2.35", "H 2.34 0.79 2.46", "H 1.16 0.82 3.79", "H 0.51 -2.36 2.10", "H 2.12 -1.62 2.31", "H 0.94 -1.60 3.63", "C -1.05 -0.97 5.41", "N -1.57 -1.31 4.10", "C -1.59 -2.76 3.96", "H -0.87 0.10 5.50", "H -1.74 -1.27 6.21", "H -0.10 -1.48 5.60", "H -1.81 -3.07 2.94", "H -0.62 -3.19 4.22", "H -2.34 -3.22 4.62"], "nearest_atoms_of_the_slab": ["Hf 0.00 0.00 0.00", "O -1.62 -1.27 0.76", "O -1.24 1.35 0.88", "O 3.44 -1.15 0.59", "Hf -5.19 0.07 0.15", "O 4.12 1.64 0.88", "O -0.69 -4.21 0.78", "O -5.81 -4.17 0.75", "O -3.33 -3.83 -0.78", "O -3.24 3.88 0.60", "O 1.86 3.88 0.64", "Hf -1.58 -2.87 -0.42", "Hf -2.21 2.56 -0.39", "Hf -6.68 -2.80 -0.47", "O 1.43 1.28 -0.73", "O -5.18 -1.55 -1.40", "O -3.67 1.25 -0.80", "Hf -4.58 -5.28 -0.24", "Hf 2.94 2.58 -0.36", "O 1.77 -3.84 -0.81", "Hf 0.55 5.06 -0.24", "O -0.07 -1.61 -1.30", "O -0.53 3.61 -1.27", "O -2.51 -1.90 -2.17"]}}, "orbital_levels_from_the_vacuum_eV": {"about": "A thin slab's edges differ from a thick crystal's, and may be those of either face. An empty level within 1.2 eV of the vacuum is left out.", "r²SCAN+rVV10": {"free_adsorbate": {"highest_filled": -4.74}, "clean_slab_on_the_mesh": {"highest_filled": -7.71, "lowest_empty": -3.46}, "with_the_adsorbate_on_the_mesh": {"highest_filled": -5.04, "lowest_empty": -2.43, "shares_of_those_on_the_adsorbate": [0.99, 0.0]}}, "HSE06": {"free_adsorbate": {"highest_filled": -5.38}, "clean_slab_on_the_mesh": {"highest_filled": -8.46, "lowest_empty": -3.11}, "with_the_adsorbate_on_the_mesh": {"highest_filled": -5.63, "lowest_empty": -2.13, "shares_of_those_on_the_adsorbate": [0.99, 0.0]}}}, "notes_on_the_results": {"doubts": ["It counts as whole, but has 1 Hf–N bond stretched by over 18%, and so has gone part of the way to a reaction.", "The clean slab wasn't at its lowest form, and may have lower ones still."]}, "runs_below": "They are those on the slab with its adsorbate, and any that ran out of memory. The references' had like inputs, and are left out with their warnings. The first steps were stopped after six on purpose, which the DFT code can call a failure.", "run_times": ["run in the DFT code that needed more memory: 73 s on 8 vCPUs (AMD EPYC).", "relaxations with a learned potential, and not DFT, 2 runs (133 atoms): 62 to 68 s each on one shared H100.", "search for poses with the learned potential PET-MAD-S 1.6.0 and D3, 2 runs (133 atoms): 2,015 to 2,740 s each on 16 vCPUs (AMD EPYC).", "r²SCAN+rVV10 first steps from several poses in the DFT code, 5 runs (133 atoms): 138 to 816 s each on 8 vCPUs (AMD EPYC).", "r²SCAN+rVV10 relaxation, 6 runs (133 atoms): 101 to 455 s each on 8 vCPUs (AMD EPYC).", "r²SCAN+rVV10 single point, 4 runs (133 atoms): 240 to 454 s each on 8 vCPUs (AMD EPYC).", "rev-vdW-DF2 and RPBE single points (133 atoms): 98 s on 8 vCPUs (AMD EPYC).", "HSE06 single point (133 atoms): 22 s on one H200.", "ωB97M-V single point (133 atoms): 31 s on one H200."]}